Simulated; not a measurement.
{"formula": "Zr5Co2Pt", "space_group": "I4/mcm", "property": "magnetic ground state among collinear orders", "method": {"name": "r²SCAN", "program": "dft", "known_error": "On metals of V to Ni other than oxides and halides in our tests, it told rightly whether a magnet has a net moment or is an antiferromagnet in 82 of 96, made strong magnets' net moments 14% too large on average, and gave moments to 13 of 22 that have no magnetic order. Its competing phases and elements may have used any of our builds. Put on one zero, their energies agreed within 0.13 meV per atom in nine of ten, but about one magnetic run in fifty ended in another state."}, "notes": ["The values leave out spin–orbit coupling.", "r²SCAN puts the magnetic metals Cr, Fe and Co too low in energy beside many of their compounds, so one that has been made can seem unstable, most of all where that element is among its competing phases."], "values": {"magnetic_order": "none", "kind_of_order_is_decided_in_this_method": true, "net_moment_μB_per_formula_unit": 0.0}, "structure": {"cell": {"a": 6.81, "c": 12.764}, "sites": [["Zr", "4c", 0, 0, 0], ["Zr", "16l", 0.163, 0.663, 0.1419], ["Co", "8h", 0.3678, 0.8678, 0], ["Pt", "4a", 0, 0, 0.25]], "relaxed_in": "r²SCAN", "starting_structure": "a calculated one from the Alexandria database"}, "ground_state": {"method": "r²SCAN", "program": "dft", "energy_above_hull_meV_per_atom": 68}, "notes_on_the_results": {"notes": ["No lower state came from starting with parallel or opposed spins. The first, coarse run had moments, which died in the relaxation."]}}